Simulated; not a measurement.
{"reaction": "[Mo(H₂O)₆]³⁺ + SO₄²⁻ ⇌ [Mo(SO₄)(H₂O)₅]⁺ + H₂O", "what": "Binding of SO₄²⁻, to give Mo(III) with 1 × sulfate, at a net charge of +1", "ligand": {"name": "sulfate", "as_a_neutral_molecule": "H₂SO₄", "SMILES_without_its_movable_protons,_and_with_its_donors_numbered": "[O-:1]S([O-:2])(=[O:3])=[O:4]"}, "about": "An equilibrium in water at 25 °C and infinite dilution, of the sort that decides what wet etches, cleans and polishes dissolve and keep in solution. A complex here has one central atom, and is given in its lowest form found, with whatever number of bound waters that has. Ions and ligands are crossed to fill series, so many of these species would really precipitate, polymerise or react further, or form too slowly to be seen, and none of that is considered.", "series": ["Binding of SO₄²⁻, to give M(III) with 1 × sulfate, at a net charge of +1", "Binding of L, with a charge of −2, to give Mo(III) with 1 × L, at a net charge of +1", "Binding of SO₄²⁻, to give Mo(III) with n × sulfate, at a net charge of +3 − 2n"], "method": {"solvent": "There are two models of the water, both inside a continuum. The fuller one gives each solute 12 explicit outer waters, beyond any that are bound to its centre. The other has no outer waters. The continuum has no hydrogen bonds, and hydrates small or highly charged ions too weakly, so without outer waters a reaction that neutralises charge is often too favourable by many powers of ten.", "structures": "The learned potential OrbMol-v2, with a cheap continuum and corrections from DFT, searched the number of bound waters, the donors, the protons' places, the shape and the conformation. The lowest forms were then relaxed in B3LYP-D4 by PySCF, in C-PCM water with SMD's radii, with def2-SVP on H to F, def2-TZVP on heavier atoms (less the main groups' f functions), and diffuse functions on N, chalcogens and halogens. They were ranked by their free energy in ωB97M-V, the main method, less 8 kJ/mol for each bound water, which is our estimate of its gain from outer waters. The lowest was given outer waters, as were any close second and any likely form with one or two more bound waters, which may last only among outer ones. The lowest of those was then taken, by that method and the potential's vibrations, or by DFT's own where those were in doubt. It's used in every method. The model with no outer waters uses the form from which that cluster was begun, which needn't be its own lowest. Except under its clusters, a species is described below as it is with no outer waters.", "outer_waters": "The learned potential searched about 250 arrangements of the outer waters on that form, and B3LYP-D4 relaxed the whole of the likeliest cluster in which the solute keeps its protons and ligands. Its vibrations are from one-sided differences of DFT's forces, less the potential's estimate of their anharmonic error. A solute X has the chemical potential of X(H₂O)₁₂, less that of (H₂O)₁₂ at a twelfth of the liquid's concentration. One minimum so stands for the liquid's many arrangements. Bound waters may come off as it relaxes, which leaves more than 12 outer ones, and those further ones are subtracted at water's own chemical potential. The solute's conformation isn't searched again among the waters, so it may keep an inner hydrogen bond that they would really open. A free ligand, or an ion with only water's ligands, usually has the mean of two or three independent searches. Any CCSD(T) value with outer waters is ωB97M-V's, plus what CCSD(T) changes in the reaction without them, in which each proton is for this counted as H₃O⁺ less H₂O. There is none if a species has another form among the waters.", "free_energies": "All methods share the terms for nuclear motion: a rigid rotor with B3LYP-D4's unscaled harmonic vibrations, from differences of its forces, with Grimme's free-rotor entropy for modes under about 100 cm⁻¹. Small imaginary wavenumbers, which waters' nearly free turns often give, count as real. The terms include the spin's multiplicity and the symmetry number, which for a complex and its clusters is that of its donors on the nearest ideal polyhedron, halved if it's chiral and its ligand isn't. A linear complex has the whole molecule's, if that is larger. Other forms, conformers and orbital degeneracy aren't counted. Solutes are at 1 mol/L, and water is the pure liquid.", "stand_ins": "So it searched again, with a closed-shell element standing in for the centre, for the outer waters of [Mo(H₂O)₆]³⁺, and for the outer waters of [Mo(SO₄)(H₂O)₅]⁺. DFT relaxed both results with the real element, and the second was taken if it was clearly lower or a new form.", "energies": "Final energies are single points by PySCF, in the def2-TZVPD basis with density fitting, in SMD's continuum of water at 25 °C, with SMD18's radii for Br and I and at least 2 Å for each metal. Elements past Kr have def2's scalar-relativistic core potentials, and there is no other relativity, no spin–orbit coupling and no counterpoise correction. The second continuum is C-PCM, with 1.2 times the van der Waals radii (1.32 Å for H, and at least 2.4 Å for metals) and no surface tensions. The values in a vacuum are on the same structures. There most ions with two or more negative charges don't bind their last electrons, which only the basis holds in. Open shells are unrestricted. Several fillings of the centre's open shell were tried where its levels lie close.", "water": "With outer waters, a water molecule's chemical potential is the step from (H₂O)₁₂ to (H₂O)₁₃, by the means of about 16 searches of each. Without them, it's that of one molecule in the continuum, at 55.34 mol/L.", "properties": "Charges, spins and Wiberg's bond orders are of ωB97M-V's orbitals in SMD, in intrinsic atomic orbitals that are built on the free atoms' Hartree–Fock orbitals. The frontier levels are that calculation's too, where the lowest empty one is often a diffuse state, and the dipole is about the centre of mass.", "tests": "Of 464 species that were searched again with twice the starts, 13 came out over 14 kJ/mol lower with outer waters, which is 2.5 powers of ten in a constant, and 13 as much higher. The largest fall was 25 kJ/mol. Of 925 searches of outer waters on ions that had several, 1 ended over 25 kJ/mol above their middle one, or the lower of two. Such a stray is left out, but wouldn't be noticed in a complex with a ligand, which nearly always has only one. In 189 reactions with no outer waters, ωB97M-V/def2-QZVPPD was 2.9 kJ/mol from the main method on average (4.2% of their free energies' mean size). In 189 reactions with no outer waters, ωB97M-V by Psi4 was 0.9 kJ/mol from the main method on average (1.3% of their free energies' mean size).", "runs": "The runs below include those on rival forms, whose warnings needn't apply to the forms that are used."}, "results": [{"model": "with 12 outer waters", "equation": "[Mo(H₂O)₆]³⁺ + SO₄²⁻ ⇌ [Mo(SO₄)(H₂O)₅]⁺ + H₂O", "known_error": "Against 553 binding constants that were measured, or follow from measured constants, ωB97M-V's values with 12 outer waters were 2.5 powers of ten off on average (50% of their mean size), with a mean error of +1.8. The other methods' average misses were: PBE0-D3(BJ) 3.3, r²SCAN-D4 2.9, CCSD(T) 2.5 (on 131). Between like-charged cases that differ only in the ion or the ligand, the 2741 changes were off by 67% of their measured mean size, and 92% of the 1754 of a power of ten or more had the right sign. Within one oxidation state, the 2708 changes were off by 67% of their measured mean size, and 92% of the 1736 of a power of ten or more had the right sign. The check of ωB97M-V, whose marks were 2 powers of ten, 50% and 85%, was missed. For the 270 with a ligand that we class, like this one, as binding by one donor, the mean error was +0.3, with a standard deviation of 1.9. For the 22 with this case's charges, the mean error was +1.6, with a standard deviation of 1.7. For the 24 with this ligand, the mean error was +0.9, with a standard deviation of 1.7. Too few have this ion to give an error for those.", "scatter": "Independent searches of one solute's outer waters scatter by about 6 kJ/mol, which here is a standard deviation of about 1.3 in the value.", "log₁₀ K of binding": {"ωB97M-V": 9.3, "PBE0-D3(BJ)": 11.8, "r²SCAN-D4": 10.5}, "agreement": "The 3 methods agree in sign, and span 2.5, or 27% of ωB97M-V's value. They share the structures and the model of the water, whose errors aren't in that spread."}, {"model": "with no outer waters", "equation": "[Mo(H₂O)₆]³⁺ + SO₄²⁻ ⇌ [Mo(SO₄)(H₂O)₅]⁺ + H₂O", "known_error": "Against 553 binding constants that were measured, or follow from measured constants, ωB97M-V's values with no outer waters were 9.3 powers of ten off on average (185% of their mean size), with a mean error of +9.3. The other methods' average misses were: PBE0-D3(BJ) 10.0, r²SCAN-D4 10.1, LC-ωPBE-D3(BJ) 10.4, CCSD(T) 9.1 (on 188). Between like-charged cases that differ only in the ion or the ligand, the 2741 changes were off by 121% of their measured mean size, and 93% of the 1754 of a power of ten or more had the right sign. Within one oxidation state, the 2708 changes were off by 120% of their measured mean size, and 93% of the 1736 of a power of ten or more had the right sign. The check of ωB97M-V, whose marks were 2 powers of ten, 50% and 85%, was missed. For the 270 with a ligand that we class, like this one, as binding by one donor, the mean error was +6.9, with a standard deviation of 5.1. For the 22 with this case's charges, the mean error was +14.4, with a standard deviation of 6.3. For the 24 with this ligand, the mean error was +8.6, with a standard deviation of 3.5. Too few have this ion to give an error for those.", "log₁₀ K of binding": {"ωB97M-V": 17.0, "PBE0-D3(BJ)": 18.7, "r²SCAN-D4": 19.3, "LC-ωPBE-D3(BJ)": 17.2}, "agreement": "The 4 methods agree in sign, and span 2.3, or 14% of ωB97M-V's value. They share the structures and the model of the water, whose errors aren't in that spread.", "in_another_continuum": {"ωB97M-V in C-PCM": 28.5}}], "free_energy's_parts_kJ_per_mol": {"ωB97M-V energy in a vacuum": -2401.0, "ωB97M-V SMD solvation": 2285.9, "B3LYP-D4 nuclear motion, with spin and symmetry": 17.8, "total with no outer waters": -97.3, "ωB97M-V change to the model with outer waters": 44.2, "total with 12 outer waters": -53.1}, "species": [{"species": "[Mo(H₂O)₆]³⁺", "spin": "quartet", "spins_tried": ["quartet"], "ωB97M-V_⟨S²⟩": 3.757, "coordination_number": 6, "shape": "octahedral", "bonds_to_the_centre": [{"donor": "H₂O", "B3LYP-D4_lengths_Å": [2.133, 2.134, 2.134, 2.136, 2.136, 2.136], "ωB97M-V_bond_orders": [0.38, 0.38, 0.38, 0.38, 0.38, 0.38]}], "ωB97M-V_charges_e": {"Mo": 1.62, "H₂O, on average": 0.23}, "ωB97M-V_spin_on_the_centre": 2.89, "most_positive_proton": {"on": "O", "ωB97M-V_charge_e": 0.454, "B3LYP-D4_bond_length_Å": 0.974}, "ωB97M-V_levels_eV": {"highest filled": -9.803, "lowest empty": 0.199}, "ωB97M-V_dipole_D": 5.13, "ωB97M-V_SMD_solvation_energy_kJ_per_mol": -1944.8, "B3LYP-D4_zero_point_energy_kJ_per_mol": 392.1, "symmetry_number": 24, "searched": {"relaxations by the learned potential": 264, "constitutions ranked by DFT": 4, "forms that DFT began to relax": 4}, "its_clusters_with_outer_waters": [{"hydrogen_bonds_given_to_the_outer_waters": 12, "hydrogen_bonds_taken_from_them": 3, "ωB97M-V_charge_on_them_e": 0.94, "B3LYP-D4_bonds_to_the_centre_Å": {"H₂O": [2.128, 2.128, 2.134, 2.15, 2.156, 2.162]}, "ωB97M-V_chemical_potential_less_that_with_no_outer_waters_kJ_per_mol": -83.3}, {"hydrogen_bonds_given_to_the_outer_waters": 12, "hydrogen_bonds_taken_from_them": 3, "ωB97M-V_charge_on_them_e": 0.89, "B3LYP-D4_bonds_to_the_centre_Å": {"H₂O": [2.122, 2.141, 2.144, 2.147, 2.154, 2.155]}, "ωB97M-V_chemical_potential_less_that_with_no_outer_waters_kJ_per_mol": -73.2}, {"hydrogen_bonds_given_to_the_outer_waters": 12, "hydrogen_bonds_taken_from_them": 3, "ωB97M-V_charge_on_them_e": 0.94, "B3LYP-D4_bonds_to_the_centre_Å": {"H₂O": [2.114, 2.132, 2.141, 2.143, 2.169, 2.171]}, "ωB97M-V_chemical_potential_less_that_with_no_outer_waters_kJ_per_mol": -76.7}]}, {"species": "SO₄²⁻", "spin": "singlet", "ωB97M-V_most_negative_donor's_charge_e": -1.14, "ωB97M-V_levels_eV": {"highest filled": -9.054, "lowest empty": 1.174}, "ωB97M-V_dipole_D": 0.01, "ωB97M-V_SMD_solvation_energy_kJ_per_mol": -984.4, "B3LYP-D4_zero_point_energy_kJ_per_mol": 39.5, "symmetry_number": 12, "searched": {"relaxations by the learned potential": 176, "constitutions ranked by DFT": 1, "forms that DFT began to relax": 1}, "its_clusters_with_outer_waters": [{"hydrogen_bonds_given_to_the_outer_waters": 0, "hydrogen_bonds_taken_from_them": 10, "ωB97M-V_charge_on_them_e": -0.57, "ωB97M-V_chemical_potential_less_that_with_no_outer_waters_kJ_per_mol": -30.4}, {"hydrogen_bonds_given_to_the_outer_waters": 0, "hydrogen_bonds_taken_from_them": 9, "ωB97M-V_charge_on_them_e": -0.55, "ωB97M-V_chemical_potential_less_that_with_no_outer_waters_kJ_per_mol": -24.2}, {"hydrogen_bonds_given_to_the_outer_waters": 0, "hydrogen_bonds_taken_from_them": 10, "ωB97M-V_charge_on_them_e": -0.57, "ωB97M-V_chemical_potential_less_that_with_no_outer_waters_kJ_per_mol": -30.1}]}, {"species": "[Mo(SO₄)(H₂O)₅]⁺", "spin": "quartet", "spins_tried": ["quartet"], "ωB97M-V_⟨S²⟩": 3.757, "coordination_number": 6, "shape": "octahedral", "opposite_each_other": ["H₂O and H₂O", "H₂O and H₂O", "H₂O and sulfuryl O of SO₄"], "bonds_to_the_centre": [{"donor": "sulfuryl O of SO₄", "B3LYP-D4_lengths_Å": [2.067], "ωB97M-V_bond_orders": [0.51]}, {"donor": "H₂O", "B3LYP-D4_lengths_Å": [2.135, 2.137, 2.15, 2.157, 2.166], "ωB97M-V_bond_orders": [0.39, 0.38, 0.35, 0.35, 0.33]}], "ωB97M-V_charges_e": {"Mo": 1.54, "SO₄": -1.47, "H₂O, on average": 0.18}, "ωB97M-V_spin_on_the_centre": 2.87, "most_positive_proton": {"on": "O", "ωB97M-V_charge_e": 0.451, "B3LYP-D4_bond_length_Å": 0.974}, "ωB97M-V_levels_eV": {"highest filled": -9.009, "lowest empty": 0.376}, "ωB97M-V_dipole_D": 32.21, "ωB97M-V_SMD_solvation_energy_kJ_per_mol": -612.5, "B3LYP-D4_zero_point_energy_kJ_per_mol": 374.1, "symmetry_number": 4, "searched": {"relaxations by the learned potential": 220, "constitutions ranked by DFT": 11, "forms that DFT began to relax": 9}, "B3LYP-D4_harmonic_wavenumbers_cm⁻¹": "44i 62 87 99 103 108 115 119 125 137 158 173 184 213 242 279 361 367 382 388 394 411 416 429 442 446 457 470 569 598 630 653 662 670 685 694 866 926 960 990 1079 1186 1579 1582 1584 1586 1589 3100 3119 3712 3717 3719 3756 3758 3785 3791 3792", "B3LYP-D4_atoms_Å": "Mo 0.000 0.000 0.000; O 0.873 1.474 -1.156; S 0.703 3.002 -0.979; O -0.743 3.286 -1.132; O 1.512 3.656 -1.993; O 1.150 3.319 0.399; O 0.560 1.126 1.728; O -0.602 -1.084 -1.765; O 1.843 -1.107 0.005; O -0.940 -1.525 1.218; O -1.825 1.101 -0.137; H 0.868 2.035 1.434; H 1.261 0.746 2.286; H -1.550 -1.270 -1.879; H -0.129 -1.908 -1.978; H 2.673 -0.597 0.011; H 1.947 -1.815 0.666; H -1.114 -2.394 0.815; H -0.592 -1.696 2.110; H -1.636 2.018 -0.499; H -2.346 1.208 0.677", "its_clusters_with_outer_waters": [{"hydrogen_bonds_given_to_the_outer_waters": 8, "hydrogen_bonds_taken_from_them": 4, "ωB97M-V_charge_on_them_e": 0.54, "B3LYP-D4_bonds_to_the_centre_Å": {"sulfuryl O of SO₄": [2.097], "H₂O": [2.119, 2.125, 2.141, 2.145, 2.165]}, "ωB97M-V_chemical_potential_less_that_with_no_outer_waters_kJ_per_mol": -70.8}], "the_first_cluster's_B3LYP-D4_atoms_Å": "Mo 0.000 0.000 0.000; O 0.692 1.933 -0.423; S 0.504 3.190 0.422; O -0.953 3.421 0.562; O 1.174 4.285 -0.281; O 1.108 2.931 1.751; O 0.281 0.350 2.098; O -0.297 -0.326 -2.095; O 1.994 -0.696 -0.163; O -0.796 -1.917 0.455; O -1.977 0.867 0.167; H 0.663 1.244 2.261; H 0.841 -0.327 2.584; H -1.257 -0.312 -2.337; H 0.078 -1.196 -2.435; H 2.662 -0.079 -0.576; H 2.183 -1.631 -0.445; H -1.392 -2.358 -0.220; H -0.206 -2.600 0.874; H -1.866 1.848 0.194; H -2.457 0.644 1.033; O -3.160 0.546 2.464; H -2.815 1.408 2.815; H -2.733 -0.139 3.001; O -2.497 -2.894 -1.321; H -2.055 -3.364 -2.045; H -2.790 -2.040 -1.714; O 4.176 -0.454 2.896; H 4.732 -0.970 2.293; H 4.016 0.409 2.428; O -3.000 -0.298 -2.142; H -3.642 0.144 -2.718; H -2.926 0.247 -1.329; O 3.754 1.896 1.607; H 3.814 1.638 0.660; H 2.849 2.260 1.705; O 0.757 -2.593 -2.935; H 0.093 -3.265 -3.152; H 1.260 -2.958 -2.170; O 3.763 1.071 -1.063; H 3.474 1.883 -1.561; H 4.596 0.786 -1.467; O 2.242 -3.287 -0.734; H 1.849 -3.564 0.130; H 3.112 -3.710 -0.793; O 2.979 3.391 -2.223; H 2.321 3.742 -1.581; H 2.487 3.282 -3.051; O 0.967 -3.533 1.637; H 0.702 -4.326 2.128; H 1.315 -2.886 2.304; O 1.760 -1.505 3.257; H 2.695 -1.165 3.145; H 1.626 -1.613 4.211; O -2.158 3.012 3.060; H -1.468 3.021 3.741; H -1.684 3.201 2.219"}], "run_times": ["a search by a learned potential (OrbMol-v2, with a cheap continuum), with single points by B3LYP-D4 in C-PCM water in PySCF, 3 runs (3 to 19 atoms): 18 to 160 s each on 8 vCPUs (AMD EPYC).", "relaxation of the likeliest forms by B3LYP-D4 in C-PCM water, in PySCF (19 atoms): 290 s on 8 vCPUs (AMD EPYC).", "a search by a learned potential (OrbMol-v2, with a cheap continuum), with single points and forces by B3LYP-D4 in C-PCM water in PySCF (19 atoms): 157 s on 8 vCPUs (AMD EPYC).", "relaxation of the likeliest forms by B3LYP-D4 in C-PCM water, in PySCF, 2 runs (3 to 5 atoms): 17 to 28 s each on 4 vCPUs (AMD EPYC).", "vibrations by B3LYP-D4 in C-PCM water, in PySCF, 2 runs (3 to 5 atoms): 5 to 33 s each on 4 vCPUs (AMD EPYC).", "def2-TZVPD single points in PySCF, in four functionals in SMD water, and in ωB97M-V also in C-PCM and a vacuum, 10 runs (3 to 21 atoms): 11 to 1,219 s each on 4 vCPUs (AMD EPYC, Intel Xeon).", "vibrations by B3LYP-D4 in C-PCM water, in PySCF, 2 runs (19 to 21 atoms): 240 to 635 s each on 16 vCPUs (AMD EPYC, Intel Xeon).", "a search of outer waters by a learned potential (OrbMol-v2, with a cheap continuum), 7 runs (41 to 57 atoms): 555 to 1,243 s each on 32 vCPUs (AMD EPYC, Intel Xeon).", "relaxation with outer waters by B3LYP-D4 in C-PCM water, in PySCF, 9 runs (41 to 55 atoms): 546 to 1,372 s each on 16 vCPUs (AMD EPYC, Intel Xeon).", "a search of outer waters by a learned potential (OrbMol-v2, with a cheap continuum), with a closed-shell stand-in for the centre, 4 runs (55 to 57 atoms): 1,571 to 1,913 s each on 32 vCPUs (AMD EPYC).", "vibrations with outer waters by B3LYP-D4 in C-PCM water, in PySCF, 16 runs (41 to 57 atoms): 1,429 to 4,613 s each on 32 vCPUs (AMD EPYC, Intel Xeon).", "def2-TZVPD single points in PySCF, in three functionals in SMD water, 6 runs (41 to 55 atoms): 486 to 1,323 s each on 16 vCPUs (AMD EPYC).", "a search by a learned potential (OrbMol-v2, with a cheap continuum), with single points and forces by B3LYP-D4 in C-PCM water in PySCF (21 atoms): 464 s on 16 vCPUs (AMD EPYC).", "relaxation of the likeliest forms by B3LYP-D4 in C-PCM water, in PySCF (21 atoms): 978 s on 16 vCPUs (AMD EPYC).", "relaxation with outer waters by B3LYP-D4 in C-PCM water, in PySCF, 2 runs (57 atoms): 1,481 to 1,966 s each on 32 vCPUs (AMD EPYC).", "def2-TZVPD single points in PySCF, in three functionals in SMD water (57 atoms): 1,228 s on 32 vCPUs (AMD EPYC)."]}